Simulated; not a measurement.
{"material": "amorphous Al₀.₈Si₀.₂O₀.₉₇N₀.₄₂ on 4H-SiC", "family": "amorphous insulators on GaN and silicon carbide", "design": {"channel": "4H-SiC", "host": "Al", "guest": "Si", "share": 0.2, "nitrogen": 0.3}, "what": "one periodic stack of amorphous Al₀.₈Si₀.₂O₀.₉₇N₀.₄₂ and 4H-SiC(0001), with two interfaces", "formula": "Al40C120H24N24O56Si130", "method": "Quenched from the melt with the learned potential PET-MAD, and partly relaxed in r²SCAN with the channel's inner planes held. The barriers use this stack's line-up, HSE06 edges for the channel, and dielectric-dependent PBE0 edges for the vibrating glass. The channel is two mirrored halves, whose backs are capped with hydrogen and face each other across a gap.", "check_against_measurements": {"summary": "Barriers for holes were compared with 18 photoemission values from three groups, mostly of simple oxides on GaN. A change of insulator within one group's values was 0.63 eV off, against 1.03 eV for predicting no change, but among the metal oxides alone it was hardly better than predicting no change. Barriers for electrons failed the same check (1.6 eV off, no better than no change), and oxynitrides, the interface's own dipole and the other properties are unchecked.", "properties": {"barrier for holes": {"bar": "missed, with an error in a change of 0.63 eV, where 0.5 was allowed and predicting no change gives 1.03", "least_change_taken_as_resolved": "0.65 eV"}}, "failed": {"barrier for electrons": "an error in a change of 1.63 eV, against a bar of 0.50 and 1.60 for predicting no change"}}, "known_limit": "Against 12 measured cases on GaN and SiC, ten of this method's conduction edges were within about 0.8 eV, as often high as low. MgO's was about 3 eV too low, and that of an oxide of Al and Ti 1.5 eV too high. So a change in the barrier for electrons between insulators was no better than predicting none.", "caveats": ["By our own rule, a cell is partly crystallised if its cations' strongest Bragg peak is over half a perfect crystal's. Glassy ones have 0.15 to 0.4 of it, and some lie between.", "The hybrid's gaps of these glasses can miss those of real films by about 2 eV either way. Silica's is 9.9 eV against a measured 8.9 (Afanas'ev and Stesmans, 2000), and MgO's barriers on GaN are 2.3 eV for holes and 0.1 for electrons, against a measured 1.2 and 2.8 (Supardan and colleagues, 2019)."], "against_photoemission": "This very pair wasn't compared. In the check's Al₂O₃ on 4H-SiC, the insulator's conduction edge over the channel's valence edge is 0.82 eV below one group's measured value, and the barrier for holes is 0.71 eV above one group's measured value. Nitrogen moves the valence edge, and this design may miss by another amount.", "quench_ps": 13.8, "partly_crystallised": false, "strongest_bragg_peak_of_the_cations": 0.276, "barriers_ev": {"electrons": 1.16, "holes": 1.606}, "r2scan_gap_at_one_k_point_ev": 1.744, "largest_force_left_ev_angstrom": 0.12, "structure_from_learned_potential": {"lattice_angstrom": [[9.228, 5.328, 0.0], [-9.228, 5.328, 0.0], [0.0, 0.0, 45.076]], "sites_fractional": [["Si", 0.0069, 0.499, 0.6069], ["Si", 0.1663, 0.8345, 0.6075], ["Si", 0.0083, 0.0001, 0.6083], ["Si", 0.172, 0.3364, 0.6054], ["Si", 0.342, 0.6765, 0.6096], ["Si", 0.3342, 0.1716, 0.6058], ["Si", 0.5036, 0.5044, 0.6086], ["Si", 0.6742, 0.8354, 0.607], ["Si", 0.5038, 0.0053, 0.6068], ["Si", 0.6647, 0.329, 0.6095], ["Si", 0.8389, 0.6644, 0.6091], ["Si", 0.8349, 0.1651, 0.6079], ["C", 0.172, 0.6703, 0.5946], ["C", 0.3331, 0.0017, 0.5941], ["C", 0.1686, 0.1687, 0.5927], ["C", 0.3375, 0.5074, 0.5937], ["C", 0.5061, 0.8377, 0.5944], ["C", 0.5025, 0.3363, 0.594], ["C", 0.6728, 0.6678, 0.5947], ["C", 0.8399, 0.0008, 0.5944], ["C", 0.6702, 0.1681, 0.5935], ["C", 0.8359, 0.4964, 0.5953], ["C", 0.0012, 0.8317, 0.5935], ["C", 0.0021, 0.3325, 0.5939], ["Si", 0.1678, 0.6673, 0.5521], ["Si", 0.3328, 0.0002, 0.5519], ["Si", 0.1668, 0.1669, 0.5514], ["Si", 0.3343, 0.502, 0.5521], ["Si", 0.5007, 0.8335, 0.5521], ["Si", 0.5005, 0.3341, 0.5522], ["Si", 0.6679, 0.6667, 0.5524], ["Si", 0.8344, 0.9998, 0.5522], ["Si", 0.6673, 0.1671, 0.552], ["Si", 0.8334, 0.499, 0.5526], ["Si", 0.9998, 0.8328, 0.552], ["Si", 0.9998, 0.3331, 0.5518], ["C", 0.1667, 0.5, 0.5383], ["C", 0.3333, 0.8333, 0.5383], ["C", 0.1667, 1.0, 0.5383], ["C", 0.3333, 0.3333, 0.5383], ["C", 0.5, 0.6667, 0.5383], ["C", 0.5, 0.1667, 0.5383], ["C", 0.6667, 0.5, 0.5383], ["C", 0.8333, 0.8333, 0.5383], ["C", 0.6667, 1.0, 0.5383], ["C", 0.8333, 0.3333, 0.5383], ["C", 0.0, 0.6667, 0.5383], ["C", 0.0, 0.1667, 0.5383], ["Si", 0.1667, 0.5, 0.4962], ["Si", 0.3333, 0.8333, 0.4962], ["Si", 0.1667, 1.0, 0.4962], ["Si", 0.3333, 0.3333, 0.4962], ["Si", 0.5, 0.6667, 0.4962], ["Si", 0.5, 0.1667, 0.4962], ["Si", 0.6667, 0.5, 0.4962], ["Si", 0.8333, 0.8333, 0.4962], ["Si", 0.6667, 1.0, 0.4962], ["Si", 0.8333, 0.3333, 0.4962], ["Si", 0.0, 0.6667, 0.4962], ["Si", 0.0, 0.1667, 0.4962], ["C", 0.1667, 0.6667, 0.4822], ["C", 0.3333, 0.0, 0.4822], ["C", 0.1667, 0.1667, 0.4822], ["C", 0.3333, 0.5, 0.4822], ["C", 0.5, 0.8333, 0.4822], ["C", 0.5, 0.3333, 0.4822], ["C", 0.6667, 0.6667, 0.4822], ["C", 0.8333, 0.0, 0.4822], ["C", 0.6667, 0.1667, 0.4822], ["C", 0.8333, 0.5, 0.4822], ["C", 0.0, 0.8333, 0.4822], ["C", 0.0, 0.3333, 0.4822], ["Si", 0.1667, 0.6667, 0.4404], ["Si", 0.3333, 0.0, 0.4404], ["Si", 0.1667, 0.1667, 0.4404], ["Si", 0.3333, 0.5, 0.4404], ["Si", 0.5, 0.8333, 0.4404], ["Si", 0.5, 0.3333, 0.4404], ["Si", 0.6667, 0.6667, 0.4404], ["Si", 0.8333, 0.0, 0.4404], ["Si", 0.6667, 0.1667, 0.4404], ["Si", 0.8333, 0.5, 0.4404], ["Si", 0.0, 0.8333, 0.4404], ["Si", 0.0, 0.3333, 0.4404], ["C", 1.0, 0.5, 0.4265], ["C", 0.1667, 0.8333, 0.4265], ["C", 0.0, 0.0, 0.4265], ["C", 0.1667, 0.3333, 0.4265], ["C", 0.3333, 0.6667, 0.4265], ["C", 0.3333, 0.1667, 0.4265], ["C", 0.5, 0.5, 0.4265], ["C", 0.6667, 0.8333, 0.4265], ["C", 0.5, 1.0, 0.4265], ["C", 0.6667, 0.3333, 0.4265], ["C", 0.8333, 0.6667, 0.4265], ["C", 0.8333, 0.1667, 0.4265], ["Si", 1.0, 0.5, 0.3845], ["Si", 0.1667, 0.8333, 0.3845], ["Si", 0.0, 0.0, 0.3845], ["Si", 0.1667, 0.3333, 0.3845], ["Si", 0.3333, 0.6667, 0.3845], ["Si", 0.3333, 0.1667, 0.3845], ["Si", 0.5, 0.5, 0.3845], ["Si", 0.6667, 0.8333, 0.3845], ["Si", 0.5, 1.0, 0.3845], ["Si", 0.6667, 0.3333, 0.3845], ["Si", 0.8333, 0.6667, 0.3845], ["Si", 0.8333, 0.1667, 0.3845], ["C", 0.1667, 0.6667, 0.3705], ["C", 0.3333, 0.0, 0.3705], ["C", 0.1667, 0.1667, 0.3705], ["C", 0.3333, 0.5, 0.3705], ["C", 0.5, 0.8333, 0.3705], ["C", 0.5, 0.3333, 0.3705], ["C", 0.6667, 0.6667, 0.3705], ["C", 0.8333, 0.0, 0.3705], ["C", 0.6667, 0.1667, 0.3705], ["C", 0.8333, 0.5, 0.3705], ["C", 0.0, 0.8333, 0.3705], ["C", 0.0, 0.3333, 0.3705], ["H", 0.1667, 0.6667, 0.3468], ["H", 0.3333, 0.0, 0.3468], ["H", 0.1667, 0.1667, 0.3468], ["H", 0.3333, 0.5, 0.3468], ["H", 0.5, 0.8333, 0.3468], ["H", 0.5, 0.3333, 0.3468], ["H", 0.6667, 0.6667, 0.3468], ["H", 0.8333, 0.0, 0.3468], ["H", 0.6667, 0.1667, 0.3468], ["H", 0.8333, 0.5, 0.3468], ["H", 0.0, 0.8333, 0.3468], ["H", 0.0, 0.3333, 0.3468], ["Si", 0.0018, 0.5046, 0.9998], ["Si", 0.1701, 0.8366, 0.9958], ["Si", 0.9996, 0.0073, 0.9973], ["Si", 0.164, 0.336, 0.0007], ["Si", 0.3264, 0.6591, 0.997], ["Si", 0.3381, 0.178, 0.9994], ["Si", 0.4976, 0.5062, 0.003], ["Si", 0.6648, 0.8354, 0.0001], ["Si", 0.4991, 0.0072, 0.9981], ["Si", 0.6683, 0.3406, 0.0025], ["Si", 0.8312, 0.6728, 0.0018], ["Si", 0.83, 0.1662, 0.0015], ["C", 0.1674, 0.6713, 0.0128], ["C", 0.3321, 0.0051, 0.0117], ["C", 0.1671, 0.1703, 0.0127], ["C", 0.3277, 0.4999, 0.0153], ["C", 0.4949, 0.8344, 0.0113], ["C", 0.5012, 0.3385, 0.0155], ["C", 0.6659, 0.6712, 0.0156], ["C", 0.8326, 0.002, 0.0145], ["C", 0.665, 0.1696, 0.014], ["C", 0.8359, 0.5066, 0.0142], ["C", 0.0031, 0.8394, 0.0115], ["C", 0.9974, 0.3351, 0.0138], ["Si", 0.1673, 0.6681, 0.055], ["Si", 0.3326, 0.0002, 0.0549], ["Si", 0.1666, 0.167, 0.0554], ["Si", 0.3317, 0.5001, 0.0564], ["Si", 0.4984, 0.8332, 0.0546], ["Si", 0.4997, 0.3337, 0.0566], ["Si", 0.6668, 0.6678, 0.0567], ["Si", 0.8335, 0.0001, 0.0559], ["Si", 0.6659, 0.1662, 0.0561], ["Si", 0.8343, 0.5016, 0.0562], ["Si", 0.0014, 0.835, 0.0548], ["Si", 0.0, 0.3339, 0.056], ["C", 0.1667, 0.5, 0.0697], ["C", 0.3333, 0.8333, 0.0697], ["C", 0.1667, 1.0, 0.0697], ["C", 0.3333, 0.3333, 0.0697], ["C", 0.5, 0.6667, 0.0697], ["C", 0.5, 0.1667, 0.0697], ["C", 0.6667, 0.5, 0.0697], ["C", 0.8333, 0.8333, 0.0697], ["C", 0.6667, 1.0, 0.0697], ["C", 0.8333, 0.3333, 0.0697], ["C", 0.0, 0.6667, 0.0697], ["C", 0.0, 0.1667, 0.0697], ["Si", 0.1667, 0.5, 0.1117], ["Si", 0.3333, 0.8333, 0.1117], ["Si", 0.1667, 1.0, 0.1117], ["Si", 0.3333, 0.3333, 0.1117], ["Si", 0.5, 0.6667, 0.1117], ["Si", 0.5, 0.1667, 0.1117], ["Si", 0.6667, 0.5, 0.1117], ["Si", 0.8333, 0.8333, 0.1117], ["Si", 0.6667, 1.0, 0.1117], ["Si", 0.8333, 0.3333, 0.1117], ["Si", 0.0, 0.6667, 0.1117], ["Si", 0.0, 0.1667, 0.1117], ["C", 0.1667, 0.6667, 0.1257], ["C", 0.3333, 0.0, 0.1257], ["C", 0.1667, 0.1667, 0.1257], ["C", 0.3333, 0.5, 0.1257], ["C", 0.5, 0.8333, 0.1257], ["C", 0.5, 0.3333, 0.1257], ["C", 0.6667, 0.6667, 0.1257], ["C", 0.8333, 0.0, 0.1257], ["C", 0.6667, 0.1667, 0.1257], ["C", 0.8333, 0.5, 0.1257], ["C", 0.0, 0.8333, 0.1257], ["C", 0.0, 0.3333, 0.1257], ["Si", 0.1667, 0.6667, 0.1676], ["Si", 0.3333, 0.0, 0.1676], ["Si", 0.1667, 0.1667, 0.1676], ["Si", 0.3333, 0.5, 0.1676], ["Si", 0.5, 0.8333, 0.1676], ["Si", 0.5, 0.3333, 0.1676], ["Si", 0.6667, 0.6667, 0.1676], ["Si", 0.8333, 0.0, 0.1676], ["Si", 0.6667, 0.1667, 0.1676], ["Si", 0.8333, 0.5, 0.1676], ["Si", 0.0, 0.8333, 0.1676], ["Si", 0.0, 0.3333, 0.1676], ["C", 1.0, 0.5, 0.1814], ["C", 0.1667, 0.8333, 0.1814], ["C", 0.0, 0.0, 0.1814], ["C", 0.1667, 0.3333, 0.1814], ["C", 0.3333, 0.6667, 0.1814], ["C", 0.3333, 0.1667, 0.1814], ["C", 0.5, 0.5, 0.1814], ["C", 0.6667, 0.8333, 0.1814], ["C", 0.5, 1.0, 0.1814], ["C", 0.6667, 0.3333, 0.1814], ["C", 0.8333, 0.6667, 0.1814], ["C", 0.8333, 0.1667, 0.1814], ["Si", 1.0, 0.5, 0.2234], ["Si", 0.1667, 0.8333, 0.2234], ["Si", 0.0, 0.0, 0.2234], ["Si", 0.1667, 0.3333, 0.2234], ["Si", 0.3333, 0.6667, 0.2234], ["Si", 0.3333, 0.1667, 0.2234], ["Si", 0.5, 0.5, 0.2234], ["Si", 0.6667, 0.8333, 0.2234], ["Si", 0.5, 1.0, 0.2234], ["Si", 0.6667, 0.3333, 0.2234], ["Si", 0.8333, 0.6667, 0.2234], ["Si", 0.8333, 0.1667, 0.2234], ["C", 0.1667, 0.6667, 0.2374], ["C", 0.3333, 0.0, 0.2374], ["C", 0.1667, 0.1667, 0.2374], ["C", 0.3333, 0.5, 0.2374], ["C", 0.5, 0.8333, 0.2374], ["C", 0.5, 0.3333, 0.2374], ["C", 0.6667, 0.6667, 0.2374], ["C", 0.8333, 0.0, 0.2374], ["C", 0.6667, 0.1667, 0.2374], ["C", 0.8333, 0.5, 0.2374], ["C", 0.0, 0.8333, 0.2374], ["C", 0.0, 0.3333, 0.2374], ["H", 0.1667, 0.6667, 0.2612], ["H", 0.3333, 0.0, 0.2612], ["H", 0.1667, 0.1667, 0.2612], ["H", 0.3333, 0.5, 0.2612], ["H", 0.5, 0.8333, 0.2612], ["H", 0.5, 0.3333, 0.2612], ["H", 0.6667, 0.6667, 0.2612], ["H", 0.8333, 0.0, 0.2612], ["H", 0.6667, 0.1667, 0.2612], ["H", 0.8333, 0.5, 0.2612], ["H", 0.0, 0.8333, 0.2612], ["H", 0.0, 0.3333, 0.2612], ["Si", 0.6881, 0.8474, 0.8929], ["Si", 0.7562, 0.5711, 0.7633], ["N", 0.6281, 0.6977, 0.8251], ["O", 0.0517, 0.6298, 0.6958], ["O", 0.4507, 0.299, 0.6877], ["O", 0.8748, 0.6304, 0.7363], ["Al", 0.1114, 0.3714, 0.819], ["O", 0.389, 0.8144, 0.7149], ["N", 0.914, 0.4015, 0.7367], ["O", 0.4869, 0.5139, 0.9678], ["Al", 0.3422, 0.7102, 0.8904], ["N", 0.3052, 0.4078, 0.9106], ["N", 0.0638, 0.2406, 0.7304], ["O", 0.3441, 0.0098, 0.6821], ["O", 0.3746, 0.0862, 0.9168], ["O", 0.7094, 0.9777, 0.9145], ["N", 0.3517, 0.6903, 0.6505], ["Si", 0.3487, 0.9359, 0.9378], ["O", 0.8264, 0.161, 0.9644], ["Al", 0.4642, 0.5515, 0.8126], ["N", 0.5611, 0.4159, 0.9226], ["N", 0.9357, 0.7456, 0.8549], ["O", 0.1842, 0.3476, 0.6419], ["Si", 0.7335, 0.294, 0.7411], ["Al", 0.2007, 0.4743, 0.9342], ["O", 0.8315, 0.1525, 0.6436], ["N", 0.4545, 0.0886, 0.7834], ["Al", 0.5042, 0.5914, 0.7367], ["O", 0.6157, 0.227, 0.7134], ["Al", 0.7341, 0.5136, 0.9424], ["O", 0.2756, 0.4438, 0.689], ["Al", 0.0253, 0.0587, 0.7849], ["O", 0.7439, 0.1755, 0.7635], ["N", 0.888, 0.5597, 0.9174], ["Al", 0.0078, 0.6548, 0.6608], ["Si", 0.564, 0.8606, 0.7162], ["O", 0.8246, 0.5995, 0.7961], ["N", 0.8618, 0.9089, 0.8008], ["O", 0.1937, 0.0743, 0.7896], ["O", 0.3648, 0.2128, 0.963], ["Al", 0.4012, 0.8822, 0.6731], ["O", 0.867, 0.4445, 0.8689], ["Si", 0.3476, 0.0799, 0.8796], ["N", 0.647, 0.3814, 0.7576], ["O", 0.3013, 0.6187, 0.9621], ["O", 0.6236, 0.9854, 0.8159], ["Al", 0.3496, 0.3533, 0.6642], ["N", 0.6357, 0.9045, 0.7492], ["Al", 0.9498, 0.2689, 0.7573], ["Al", 0.3069, 0.7169, 0.749], ["Al", 0.2914, 0.7144, 0.8153], ["N", 0.6554, 0.2914, 0.8278], ["O", 0.8607, 0.6561, 0.6449], ["Al", 0.6761, 0.0814, 0.9385], ["O", 0.8174, 0.6778, 0.9643], ["N", 0.9854, 0.014, 0.9593], ["Al", 0.829, 0.8441, 0.9479], ["N", 0.5189, 0.6994, 0.8904], ["Al", 0.0716, 0.6471, 0.9368], ["O", 0.0582, 0.0934, 0.8918], ["Al", 0.5356, 0.2356, 0.9374], ["Al", 0.9297, 0.1573, 0.8764], ["Al", 0.1942, 0.5028, 0.6615], ["Al", 0.5549, 0.2863, 0.7928], ["Al", 0.7199, 0.8935, 0.8273], ["O", 0.0065, 0.5056, 0.9636], ["N", 0.3653, 0.238, 0.8673], ["Al", 0.3931, 0.3729, 0.9432], ["O", 0.6751, 0.3558, 0.9662], ["Al", 0.866, 0.3713, 0.9073], ["O", 0.7975, 0.1929, 0.8546], ["Al", 0.9634, 0.9107, 0.8781], ["Al", 0.816, 0.7248, 0.8202], ["Al", 0.5636, 0.9866, 0.7779], ["Al", 0.1818, 0.009, 0.6663], ["Al", 0.5353, 0.3556, 0.8474], ["O", 0.9509, 0.9742, 0.7478], ["N", 0.286, 0.5352, 0.8124], ["O", 0.0956, 0.2781, 0.853], ["N", 0.205, 0.8354, 0.812], ["Si", 0.0075, 0.0731, 0.7164], ["O", 0.3864, 0.8609, 0.9118], ["O", 0.6411, 0.3041, 0.6448], ["O", 0.4112, 0.3954, 0.7355], ["N", 0.5047, 0.0357, 0.9594], ["Si", 0.2818, 0.9915, 0.7948], ["O", 0.3246, 0.1764, 0.6433], ["Al", 0.5081, 0.5186, 0.8958], ["O", 0.4819, 0.3898, 0.811], ["O", 0.5552, 0.7055, 0.7024], ["Si", 0.8325, 0.3502, 0.8387], ["O", 0.6416, 0.5127, 0.8689], ["O", 0.031, 0.2318, 0.7895], ["O", 0.1311, 0.6705, 0.7514], ["O", 0.2559, 0.7195, 0.8561], ["O", 0.1499, 0.3259, 0.9627], ["O", 0.1732, 0.5961, 0.9116], ["O", 0.6845, 0.2296, 0.9178], ["O", 0.1542, 0.8279, 0.6455], ["Al", 0.5125, 0.3143, 0.724], ["Si", 0.9956, 0.5827, 0.73], ["Al", 0.7679, 0.8525, 0.7634], ["O", 0.1812, 0.9416, 0.8755], ["Al", 0.521, 0.6749, 0.6626], ["N", 0.6609, 0.6554, 0.7583], ["O", 0.6753, 0.8333, 0.9644], ["O", 0.5992, 0.9571, 0.6858], ["O", 0.8135, 0.8033, 0.9087], ["N", 0.9716, 0.2776, 0.9113], ["Al", 0.2141, 0.2648, 0.881], ["Al", 0.4958, 0.1789, 0.6672], ["Al", 0.1354, 0.7981, 0.8497], ["O", 0.9676, 0.4121, 0.817], ["O", 0.4593, 0.0425, 0.8628], ["O", 0.6738, 0.8351, 0.6446], ["N", 0.808, 0.9486, 0.8643], ["O", 0.3991, 0.8035, 0.7817], ["N", 0.1877, 0.8306, 0.9563], ["N", 0.4958, 0.5115, 0.6458], ["Al", 0.766, 0.0049, 0.6667], ["O", 0.0345, 0.9996, 0.6435], ["O", 0.1359, 0.0648, 0.6991], ["Al", 0.9862, 0.1766, 0.9435], ["O", 0.3267, 0.565, 0.7434], ["Al", 0.8303, 0.5865, 0.8795], ["Al", 0.6099, 0.1043, 0.8413], ["Al", 0.2421, 0.388, 0.7266], ["O", 0.496, 0.013, 0.6426], ["O", 0.863, 0.0045, 0.6964], ["O", 0.038, 0.513, 0.6445]]}, "structure_after_r2scan": {"lattice_angstrom": [[9.228, 5.328, 0.0], [-9.228, 5.328, 0.0], [0.0, 0.0, 45.076]], "sites_fractional": [["Si", 0.0046, 0.4953, 0.6068], ["Si", 0.164, 0.8306, 0.6076], ["Si", 0.0069, 0.9974, 0.6085], ["Si", 0.1699, 0.3327, 0.6054], ["Si", 0.3392, 0.672, 0.6097], ["Si", 0.3324, 0.1678, 0.606], ["Si", 0.5018, 0.5005, 0.6086], ["Si", 0.6725, 0.8324, 0.6071], ["Si", 0.5025, 0.0022, 0.6072], ["Si", 0.6628, 0.3257, 0.6097], ["Si", 0.8374, 0.6616, 0.6094], ["Si", 0.8328, 0.1616, 0.6083], ["C", 0.1701, 0.6671, 0.5946], ["C", 0.3319, 0.9983, 0.5943], ["C", 0.1673, 0.1659, 0.5927], ["C", 0.3356, 0.5038, 0.5936], ["C", 0.5043, 0.8347, 0.5947], ["C", 0.501, 0.3331, 0.594], ["C", 0.6714, 0.6652, 0.5948], ["C", 0.8383, 0.9981, 0.5945], ["C", 0.6687, 0.1652, 0.5937], ["C", 0.834, 0.4935, 0.5954], ["C", 0.9997, 0.8292, 0.5936], ["C", 0.0, 0.329, 0.5939], ["Si", 0.1676, 0.6669, 0.5522], ["Si", 0.3325, 0.9996, 0.552], ["Si", 0.1666, 0.1664, 0.5515], ["Si", 0.334, 0.5015, 0.5521], ["Si", 0.5004, 0.8331, 0.5523], ["Si", 0.5002, 0.3335, 0.5523], ["Si", 0.6679, 0.6663, 0.5525], ["Si", 0.8343, 0.9994, 0.5523], ["Si", 0.6671, 0.1666, 0.5522], ["Si", 0.8329, 0.4983, 0.5527], ["Si", 0.9995, 0.8323, 0.5521], ["Si", 0.9992, 0.3323, 0.5519], ["C", 0.1667, 0.5, 0.5383], ["C", 0.3333, 0.8333, 0.5383], ["C", 0.1667, 1.0, 0.5383], ["C", 0.3333, 0.3333, 0.5383], ["C", 0.5, 0.6667, 0.5383], ["C", 0.5, 0.1667, 0.5383], ["C", 0.6667, 0.5, 0.5383], ["C", 0.8333, 0.8333, 0.5383], ["C", 0.6667, 1.0, 0.5383], ["C", 0.8333, 0.3333, 0.5383], ["C", 0.0, 0.6667, 0.5383], ["C", 0.0, 0.1667, 0.5383], ["Si", 0.1667, 0.5, 0.4962], ["Si", 0.3333, 0.8333, 0.4962], ["Si", 0.1667, 1.0, 0.4962], ["Si", 0.3333, 0.3333, 0.4962], ["Si", 0.5, 0.6667, 0.4962], ["Si", 0.5, 0.1667, 0.4962], ["Si", 0.6667, 0.5, 0.4962], ["Si", 0.8333, 0.8333, 0.4962], ["Si", 0.6667, 1.0, 0.4962], ["Si", 0.8333, 0.3333, 0.4962], ["Si", 0.0, 0.6667, 0.4962], ["Si", 0.0, 0.1667, 0.4962], ["C", 0.1667, 0.6667, 0.4822], ["C", 0.3333, 0.0, 0.4822], ["C", 0.1667, 0.1667, 0.4822], ["C", 0.3333, 0.5, 0.4822], ["C", 0.5, 0.8333, 0.4822], ["C", 0.5, 0.3333, 0.4822], ["C", 0.6667, 0.6667, 0.4822], ["C", 0.8333, 0.0, 0.4822], ["C", 0.6667, 0.1667, 0.4822], ["C", 0.8333, 0.5, 0.4822], ["C", 0.0, 0.8333, 0.4822], ["C", 0.0, 0.3333, 0.4822], ["Si", 0.1667, 0.6667, 0.4404], ["Si", 0.3333, 0.0, 0.4404], ["Si", 0.1667, 0.1667, 0.4404], ["Si", 0.3333, 0.5, 0.4404], ["Si", 0.5, 0.8333, 0.4404], ["Si", 0.5, 0.3333, 0.4404], ["Si", 0.6667, 0.6667, 0.4404], ["Si", 0.8333, 0.0, 0.4404], ["Si", 0.6667, 0.1667, 0.4404], ["Si", 0.8333, 0.5, 0.4404], ["Si", 0.0, 0.8333, 0.4404], ["Si", 0.0, 0.3333, 0.4404], ["C", 1.0, 0.5, 0.4265], ["C", 0.1667, 0.8333, 0.4265], ["C", 0.0, 0.0, 0.4265], ["C", 0.1667, 0.3333, 0.4265], ["C", 0.3333, 0.6667, 0.4265], ["C", 0.3333, 0.1667, 0.4265], ["C", 0.5, 0.5, 0.4265], ["C", 0.6667, 0.8333, 0.4265], ["C", 0.5, 1.0, 0.4265], ["C", 0.6667, 0.3333, 0.4265], ["C", 0.8333, 0.6667, 0.4265], ["C", 0.8333, 0.1667, 0.4265], ["Si", 1.0, 0.5, 0.3845], ["Si", 0.1667, 0.8333, 0.3845], ["Si", 0.0, 0.0, 0.3845], ["Si", 0.1667, 0.3333, 0.3845], ["Si", 0.3333, 0.6667, 0.3845], ["Si", 0.3333, 0.1667, 0.3845], ["Si", 0.5, 0.5, 0.3845], ["Si", 0.6667, 0.8333, 0.3845], ["Si", 0.5, 1.0, 0.3845], ["Si", 0.6667, 0.3333, 0.3845], ["Si", 0.8333, 0.6667, 0.3845], ["Si", 0.8333, 0.1667, 0.3845], ["C", 0.1667, 0.6667, 0.3705], ["C", 0.3333, 0.0, 0.3705], ["C", 0.1667, 0.1667, 0.3705], ["C", 0.3333, 0.5, 0.3705], ["C", 0.5, 0.8333, 0.3705], ["C", 0.5, 0.3333, 0.3705], ["C", 0.6667, 0.6667, 0.3705], ["C", 0.8333, 0.0, 0.3705], ["C", 0.6667, 0.1667, 0.3705], ["C", 0.8333, 0.5, 0.3705], ["C", 0.0, 0.8333, 0.3705], ["C", 0.0, 0.3333, 0.3705], ["H", 0.1667, 0.6667, 0.3468], ["H", 0.3333, 0.0, 0.3468], ["H", 0.1667, 0.1667, 0.3468], ["H", 0.3333, 0.5, 0.3468], ["H", 0.5, 0.8333, 0.3468], ["H", 0.5, 0.3333, 0.3468], ["H", 0.6667, 0.6667, 0.3468], ["H", 0.8333, 0.0, 0.3468], ["H", 0.6667, 0.1667, 0.3468], ["H", 0.8333, 0.5, 0.3468], ["H", 0.0, 0.8333, 0.3468], ["H", 0.0, 0.3333, 0.3468], ["Si", 0.0003, 0.5013, 0.0004], ["Si", 0.1681, 0.8317, 0.996], ["Si", 0.9977, 0.0032, 0.9972], ["Si", 0.1626, 0.3335, 0.0011], ["Si", 0.3277, 0.6587, 0.9984], ["Si", 0.337, 0.1732, 0.9998], ["Si", 0.4948, 0.5014, 0.0028], ["Si", 0.6641, 0.8318, 0.0006], ["Si", 0.4983, 0.0033, 0.9983], ["Si", 0.6673, 0.3369, 0.0027], ["Si", 0.829, 0.6676, 0.0017], ["Si", 0.8284, 0.1634, 0.0017], ["C", 0.1665, 0.6682, 0.0134], ["C", 0.3309, 0.0012, 0.0119], ["C", 0.1662, 0.1674, 0.0127], ["C", 0.3271, 0.4976, 0.0156], ["C", 0.4955, 0.8326, 0.0119], ["C", 0.5003, 0.3353, 0.0155], ["C", 0.664, 0.6666, 0.0155], ["C", 0.8317, 0.9995, 0.0147], ["C", 0.6638, 0.1666, 0.0141], ["C", 0.8344, 0.5033, 0.0145], ["C", 0.0009, 0.8353, 0.0114], ["C", 0.996, 0.3321, 0.0141], ["Si", 0.167, 0.6675, 0.0552], ["Si", 0.3323, 0.9994, 0.0549], ["Si", 0.1663, 0.1663, 0.0553], ["Si", 0.3316, 0.4994, 0.0565], ["Si", 0.4986, 0.833, 0.0549], ["Si", 0.4997, 0.3333, 0.0565], ["Si", 0.6663, 0.6668, 0.0565], ["Si", 0.8333, 0.9996, 0.0559], ["Si", 0.6656, 0.1657, 0.056], ["Si", 0.8339, 0.501, 0.0563], ["Si", 0.0009, 0.8341, 0.0547], ["Si", 0.9996, 0.3332, 0.056], ["C", 0.1667, 0.5, 0.0697], ["C", 0.3333, 0.8333, 0.0697], ["C", 0.1667, 1.0, 0.0697], ["C", 0.3333, 0.3333, 0.0697], ["C", 0.5, 0.6667, 0.0697], ["C", 0.5, 0.1667, 0.0697], ["C", 0.6667, 0.5, 0.0697], ["C", 0.8333, 0.8333, 0.0697], ["C", 0.6667, 1.0, 0.0697], ["C", 0.8333, 0.3333, 0.0697], ["C", 0.0, 0.6667, 0.0697], ["C", 0.0, 0.1667, 0.0697], ["Si", 0.1667, 0.5, 0.1117], ["Si", 0.3333, 0.8333, 0.1117], ["Si", 0.1667, 1.0, 0.1117], ["Si", 0.3333, 0.3333, 0.1117], ["Si", 0.5, 0.6667, 0.1117], ["Si", 0.5, 0.1667, 0.1117], ["Si", 0.6667, 0.5, 0.1117], ["Si", 0.8333, 0.8333, 0.1117], ["Si", 0.6667, 1.0, 0.1117], ["Si", 0.8333, 0.3333, 0.1117], ["Si", 0.0, 0.6667, 0.1117], ["Si", 0.0, 0.1667, 0.1117], ["C", 0.1667, 0.6667, 0.1257], ["C", 0.3333, 0.0, 0.1257], ["C", 0.1667, 0.1667, 0.1257], ["C", 0.3333, 0.5, 0.1257], ["C", 0.5, 0.8333, 0.1257], ["C", 0.5, 0.3333, 0.1257], ["C", 0.6667, 0.6667, 0.1257], ["C", 0.8333, 0.0, 0.1257], ["C", 0.6667, 0.1667, 0.1257], ["C", 0.8333, 0.5, 0.1257], ["C", 0.0, 0.8333, 0.1257], ["C", 0.0, 0.3333, 0.1257], ["Si", 0.1667, 0.6667, 0.1676], ["Si", 0.3333, 0.0, 0.1676], ["Si", 0.1667, 0.1667, 0.1676], ["Si", 0.3333, 0.5, 0.1676], ["Si", 0.5, 0.8333, 0.1676], ["Si", 0.5, 0.3333, 0.1676], ["Si", 0.6667, 0.6667, 0.1676], ["Si", 0.8333, 0.0, 0.1676], ["Si", 0.6667, 0.1667, 0.1676], ["Si", 0.8333, 0.5, 0.1676], ["Si", 0.0, 0.8333, 0.1676], ["Si", 0.0, 0.3333, 0.1676], ["C", 1.0, 0.5, 0.1814], ["C", 0.1667, 0.8333, 0.1814], ["C", 0.0, 0.0, 0.1814], ["C", 0.1667, 0.3333, 0.1814], ["C", 0.3333, 0.6667, 0.1814], ["C", 0.3333, 0.1667, 0.1814], ["C", 0.5, 0.5, 0.1814], ["C", 0.6667, 0.8333, 0.1814], ["C", 0.5, 1.0, 0.1814], ["C", 0.6667, 0.3333, 0.1814], ["C", 0.8333, 0.6667, 0.1814], ["C", 0.8333, 0.1667, 0.1814], ["Si", 1.0, 0.5, 0.2234], ["Si", 0.1667, 0.8333, 0.2234], ["Si", 0.0, 0.0, 0.2234], ["Si", 0.1667, 0.3333, 0.2234], ["Si", 0.3333, 0.6667, 0.2234], ["Si", 0.3333, 0.1667, 0.2234], ["Si", 0.5, 0.5, 0.2234], ["Si", 0.6667, 0.8333, 0.2234], ["Si", 0.5, 1.0, 0.2234], ["Si", 0.6667, 0.3333, 0.2234], ["Si", 0.8333, 0.6667, 0.2234], ["Si", 0.8333, 0.1667, 0.2234], ["C", 0.1667, 0.6667, 0.2374], ["C", 0.3333, 0.0, 0.2374], ["C", 0.1667, 0.1667, 0.2374], ["C", 0.3333, 0.5, 0.2374], ["C", 0.5, 0.8333, 0.2374], ["C", 0.5, 0.3333, 0.2374], ["C", 0.6667, 0.6667, 0.2374], ["C", 0.8333, 0.0, 0.2374], ["C", 0.6667, 0.1667, 0.2374], ["C", 0.8333, 0.5, 0.2374], ["C", 0.0, 0.8333, 0.2374], ["C", 0.0, 0.3333, 0.2374], ["H", 0.1667, 0.6667, 0.2612], ["H", 0.3333, 0.0, 0.2612], ["H", 0.1667, 0.1667, 0.2612], ["H", 0.3333, 0.5, 0.2612], ["H", 0.5, 0.8333, 0.2612], ["H", 0.5, 0.3333, 0.2612], ["H", 0.6667, 0.6667, 0.2612], ["H", 0.8333, 0.0, 0.2612], ["H", 0.6667, 0.1667, 0.2612], ["H", 0.8333, 0.5, 0.2612], ["H", 0.0, 0.8333, 0.2612], ["H", 0.0, 0.3333, 0.2612], ["Si", 0.6725, 0.8302, 0.8934], ["Si", 0.7486, 0.5515, 0.7628], ["N", 0.6176, 0.6751, 0.8249], ["O", 0.0451, 0.6109, 0.6955], ["O", 0.4472, 0.2908, 0.6877], ["O", 0.8663, 0.6079, 0.7357], ["Al", 0.1027, 0.3531, 0.8188], ["O", 0.3804, 0.8, 0.7149], ["N", 0.9044, 0.3797, 0.7363], ["O", 0.4769, 0.5011, 0.9677], ["Al", 0.333, 0.6948, 0.8902], ["N", 0.3006, 0.3901, 0.9113], ["N", 0.0574, 0.2232, 0.7309], ["O", 0.3402, 0.0015, 0.6824], ["O", 0.3729, 0.0751, 0.9169], ["O", 0.686, 0.9544, 0.9152], ["N", 0.3485, 0.684, 0.6508], ["Si", 0.3461, 0.9255, 0.9379], ["O", 0.824, 0.1557, 0.9646], ["Al", 0.4534, 0.5307, 0.812], ["N", 0.5611, 0.4062, 0.9229], ["N", 0.9263, 0.7304, 0.8548], ["O", 0.1818, 0.3427, 0.6419], ["Si", 0.7241, 0.2732, 0.7405], ["Al", 0.2244, 0.481, 0.9369], ["O", 0.8273, 0.1464, 0.6441], ["N", 0.443, 0.0679, 0.7832], ["Al", 0.497, 0.5743, 0.7363], ["O", 0.6056, 0.2084, 0.7126], ["Al", 0.7358, 0.5046, 0.942], ["O", 0.2697, 0.4314, 0.6892], ["Al", 0.0139, 0.0391, 0.785], ["O", 0.7332, 0.155, 0.7631], ["N", 0.8879, 0.5478, 0.9166], ["Al", 0.0038, 0.6464, 0.661], ["Si", 0.555, 0.8441, 0.7162], ["O", 0.8176, 0.5806, 0.7956], ["N", 0.851, 0.8886, 0.8011], ["O", 0.182, 0.0542, 0.79], ["O", 0.3643, 0.2024, 0.9633], ["Al", 0.3963, 0.8738, 0.6732], ["O", 0.8597, 0.4272, 0.8681], ["Si", 0.3444, 0.0633, 0.8798], ["N", 0.6383, 0.3609, 0.7572], ["O", 0.3092, 0.6236, 0.9633], ["O", 0.6121, 0.9638, 0.8157], ["Al", 0.3484, 0.3471, 0.664], ["N", 0.6223, 0.8814, 0.7496], ["Al", 0.9398, 0.2483, 0.7573], ["Al", 0.2981, 0.6989, 0.7488], ["Al", 0.279, 0.6933, 0.8152], ["N", 0.6477, 0.2736, 0.827], ["O", 0.8587, 0.6515, 0.6451], ["Al", 0.6766, 0.075, 0.9381], ["O", 0.8155, 0.669, 0.9641], ["N", 0.9823, 0.0084, 0.9591], ["Al", 0.826, 0.8363, 0.9479], ["N", 0.5057, 0.6795, 0.8908], ["Al", 0.0702, 0.6365, 0.9368], ["O", 0.0484, 0.0705, 0.8895], ["Al", 0.5346, 0.2242, 0.9378], ["Al", 0.9205, 0.1381, 0.8754], ["Al", 0.1904, 0.4952, 0.6619], ["Al", 0.5437, 0.2654, 0.7922], ["Al", 0.706, 0.8701, 0.8272], ["O", 0.0038, 0.5023, 0.9645], ["N", 0.3581, 0.2198, 0.8673], ["Al", 0.3939, 0.3594, 0.9431], ["O", 0.6747, 0.3483, 0.9663], ["Al", 0.8635, 0.3565, 0.9065], ["O", 0.793, 0.1766, 0.8528], ["Al", 0.9412, 0.8886, 0.8775], ["Al", 0.8055, 0.7044, 0.8195], ["Al", 0.5513, 0.9654, 0.7779], ["Al", 0.1778, 0.0006, 0.6664], ["Al", 0.5267, 0.336, 0.8469], ["O", 0.9393, 0.9564, 0.7479], ["N", 0.277, 0.5164, 0.8123], ["O", 0.0895, 0.2625, 0.853], ["N", 0.1937, 0.8154, 0.8121], ["Si", 0.9992, 0.0562, 0.7168], ["O", 0.3736, 0.8438, 0.9118], ["O", 0.6381, 0.2997, 0.645], ["O", 0.4024, 0.3769, 0.7361], ["N", 0.5035, 0.028, 0.9593], ["Si", 0.2699, 0.9706, 0.7946], ["O", 0.3219, 0.17, 0.6435], ["Al", 0.5027, 0.5019, 0.8955], ["O", 0.4709, 0.368, 0.8107], ["O", 0.5482, 0.6912, 0.7022], ["Si", 0.8251, 0.3335, 0.8377], ["O", 0.6338, 0.493, 0.8685], ["O", 0.0182, 0.211, 0.7899], ["O", 0.1212, 0.6477, 0.7514], ["O", 0.2445, 0.6991, 0.8561], ["O", 0.1464, 0.3249, 0.9631], ["O", 0.1706, 0.5773, 0.9129], ["O", 0.6809, 0.2207, 0.9176], ["O", 0.1507, 0.8206, 0.6457], ["Al", 0.5034, 0.2968, 0.7241], ["Si", 0.9871, 0.5609, 0.7296], ["Al", 0.7575, 0.8325, 0.7635], ["O", 0.1829, 0.9219, 0.8762], ["Al", 0.5186, 0.6688, 0.6625], ["N", 0.6548, 0.6363, 0.7574], ["O", 0.6749, 0.8257, 0.9651], ["O", 0.5927, 0.9437, 0.6862], ["O", 0.8006, 0.7879, 0.9091], ["N", 0.9514, 0.2473, 0.9101], ["Al", 0.2055, 0.2455, 0.8811], ["Al", 0.4952, 0.171, 0.6676], ["Al", 0.1268, 0.7819, 0.85], ["O", 0.9616, 0.3978, 0.8164], ["O", 0.4603, 0.0302, 0.8634], ["O", 0.671, 0.8296, 0.6447], ["N", 0.7904, 0.9292, 0.8645], ["O", 0.3865, 0.7841, 0.7817], ["N", 0.1856, 0.8221, 0.9567], ["N", 0.4934, 0.5061, 0.6458], ["Al", 0.7611, 0.9979, 0.6669], ["O", 0.0337, 0.9963, 0.6437], ["O", 0.1255, 0.0418, 0.7001], ["Al", 0.9847, 0.1724, 0.9437], ["O", 0.3205, 0.5489, 0.7431], ["Al", 0.8234, 0.5687, 0.8788], ["Al", 0.6049, 0.087, 0.8406], ["Al", 0.2348, 0.3712, 0.7266], ["O", 0.4945, 0.0082, 0.6433], ["O", 0.8556, 0.9922, 0.6965], ["O", 0.036, 0.5071, 0.6442]]}, "definitions": "The barrier for holes is the channel's valence edge less the insulator's, and that for electrons is the insulator's conduction edge less the channel's. By our own rule, the glass's valence edge passes over one filled level for every 20 anions, which in oxides usually puts it 0.2 to 0.7 eV under the highest, and with nitrogen can put it further. Its conduction edge passes over up to as many empty levels that are spread over fewer than ten atoms.", "run_times": ["r²SCAN and HSE06 on the channel's crystal (8 atoms): 8 s on 16 vCPUs (Intel Xeon).", "melt, quench and vibrations of the glass with PET-MAD, 6 runs (127 atoms): 1,505 to 2,962 s each on 4 vCPUs (AMD EPYC, Intel Xeon).", "r²SCAN relaxation of the glass in the DFT code, 6 runs (127 atoms): 155 to 329 s each on 16 vCPUs (Intel Xeon).", "levels of the glass in the DFT code, once with HSE06 and twice with dielectric-dependent PBE0, 6 runs (127 atoms): 204 to 456 s each on 16 vCPUs (Intel Xeon).", "melt and quench of the insulator on the channel with PET-MAD, 10 runs (298 atoms): 850 to 2,720 s each on 16 vCPUs (AMD EPYC, Intel Xeon).", "r²SCAN relaxation of the stack in the DFT code, 10 runs (394 atoms): 168 to 288 s each on 16 vCPUs (Intel Xeon)."]}